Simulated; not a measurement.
{"series": "SiHCl3* → SiHCl2* + Cl* on MnP-type RhSi(011)", "what_changes": "the layer that covers the face", "about": "These values are gathered from the members' own records, and the series may have further members that aren't given here. A pair of members is compared in the methods that have both. The methods disagree on it if two put it in opposite orders, each by more than any stated margin, and it's otherwise too close to tell if one is within that margin. Signs are counted likewise. A percentage is null where the mean size is within the margin. Agreement between methods doesn't show that they're right.", "quantities": [{"quantity": "the top above the free molecule, in eV", "methods_and_checks": ["Plane-wave PAW DFT. rev-vdW-DF2 made the structures and vibrations, from starts that learned potentials proposed, and r²SCAN+rVV10, optB88-vdW and RPBE are single points on those structures. optB88-vdW is close kin to rev-vdW-DF2, so their agreement shows little. RPBE has no dispersion, so it binds large fragments too weakly, to the slab and to each other. A star marks what is adsorbed. Energies are electronic, with no zero-point energy unless they say so. PET-MAD ran with D3 dispersion. A covered cell keeps its whole layer, and no barrier to getting through that is counted. Against 15 barriers of small molecules on Ru, Rh, Ir and NiAl, derived from measurements (three are those of functionals that match molecular beams, one of them RPBE), the mean absolute error was 0.41 eV (46% of the mean size) in rev-vdW-DF2, 0.50 (55%) in r²SCAN+rVV10, 0.35 (39%) in optB88-vdW and 0.16 (18%) in RPBE. On average rev-vdW-DF2 put the 7 from the gas 0.56 eV (77%) too low, the 5 splittings on the surface 0.29 eV (31%) too low and the 3 recombinations 0.28 eV (22%) too high. In rev-vdW-DF2, 29 differences between them of over 0.2 eV (0.87 on average) were 58% off, and 86% had the right sign. So rev-vdW-DF2 missed our pass mark (0.2 eV and 25%, with differences under 50% off and 85% right in sign). RPBE met it. Trends between faces are barely tested. No measured case had a halogen, a precursor or a large ligand, or was on Mo or a silicide. That check is of clean faces. Among spectators only two values were checked, water's binding among O on Ru and CO's barrier to burning among O on Rh (with 0.44 of a layer, against the measured 0.5), and the mean absolute error was 0.18 eV (20% of the mean size) in rev-vdW-DF2, 0.33 (37%) in r²SCAN+rVV10, 0.18 (21%) in optB88-vdW and 0.27 (30%) in RPBE. These are too few for a pass."], "members": [{"member": "CH2CHCH2*, 6 in the cell, or 3.8 a nm²", "note": "The saddle's mode hardly changes the reacting Cl–Si distance, so it's mainly another motion, such as a turn, a slide or an approach to the slab. Its own record lists doubts. ", "r²SCAN+rVV10": 0.06, "optB88-vdW": -0.24, "RPBE": 0.91}, {"member": "PF3*, 6 in the cell, or 3.8 a nm²", "note": "Its own record lists doubts.", "rev-vdW-DF2": 0.96, "r²SCAN+rVV10": 0.9, "optB88-vdW": 0.77, "RPBE": 2.49}, {"member": "Cl*, 12 in the cell, or 7.6 a nm²", "note": "Its own record lists doubts. ", "rev-vdW-DF2": 1.67, "r²SCAN+rVV10": 1.82, "optB88-vdW": 1.69, "RPBE": 3.58}, {"member": "F*, 16 in the cell, or 10.1 a nm²", "note": "Its own record lists doubts. ", "rev-vdW-DF2": 1.44, "r²SCAN+rVV10": 1.43, "optB88-vdW": 1.38, "RPBE": 3.33}, {"member": "Si*, 20 in the cell, or 12.6 a nm²", "note": "The saddle's mode hardly changes the reacting Si–Cl distance, so it's mainly another motion, such as a turn, a slide or an approach to the slab. Its own record lists doubts.", "rev-vdW-DF2": -0.03, "r²SCAN+rVV10": 0.04, "optB88-vdW": -0.13, "RPBE": 1.0}, {"member": "Rh*, 32 in the cell, or 20.2 a nm²", "note": "The saddle's mode hardly changes the reacting Si–Cl distance, so it's mainly another motion, such as a turn, a slide or an approach to the slab. Its own record lists doubts.", "rev-vdW-DF2": -0.7, "r²SCAN+rVV10": -0.96, "optB88-vdW": -0.73, "RPBE": 0.59}]}]}